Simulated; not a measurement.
{"material": "amorphous Sn₀.₇La₀.₃O₁.₈₅ on 4H-SiC", "family": "amorphous insulators on GaN and silicon carbide", "design": {"channel": "4H-SiC", "host": "Sn", "guest": "La", "share": 0.3, "nitrogen": 0}, "what": "one periodic stack of amorphous Sn₀.₇La₀.₃O₁.₈₅ and 4H-SiC(0001), with two interfaces", "formula": "La10Sn24C120H24O75Si120", "method": "Quenched from the melt with the learned potential PET-MAD, and partly relaxed in r²SCAN with the channel's inner planes held. The barriers use this stack's line-up, HSE06 edges for the channel, and dielectric-dependent PBE0 edges for the vibrating glass. The channel is two mirrored halves, whose backs are capped with hydrogen and face each other across a gap.", "check_against_measurements": {"summary": "Barriers for holes were compared with 18 photoemission values from three groups, mostly of simple oxides on GaN. A change of insulator within one group's values was 0.63 eV off, against 1.03 eV for predicting no change, but among the metal oxides alone it was hardly better than predicting no change. Barriers for electrons failed the same check (1.6 eV off, no better than no change), and oxynitrides, the interface's own dipole and the other properties are unchecked.", "properties": {"barrier for holes": {"bar": "missed, with an error in a change of 0.63 eV, where 0.5 was allowed and predicting no change gives 1.03", "least_change_taken_as_resolved": "0.65 eV"}}, "failed": {"barrier for electrons": "an error in a change of 1.63 eV, against a bar of 0.50 and 1.60 for predicting no change"}}, "known_limit": "Against 12 measured cases on GaN and SiC, ten of this method's conduction edges were within about 0.8 eV, as often high as low. MgO's was about 3 eV too low, and that of an oxide of Al and Ti 1.5 eV too high. So a change in the barrier for electrons between insulators was no better than predicting none.", "caveats": ["By our own rule, a cell is partly crystallised if its cations' strongest Bragg peak is over half a perfect crystal's. Glassy ones have 0.15 to 0.4 of it, and some lie between.", "The hybrid's gaps of these glasses can miss those of real films by about 2 eV either way. Silica's is 9.9 eV against a measured 8.9 (Afanas'ev and Stesmans, 2000), and MgO's barriers on GaN are 2.3 eV for holes and 0.1 for electrons, against a measured 1.2 and 2.8 (Supardan and colleagues, 2019)."], "quench_ps": 13.8, "partly_crystallised": false, "strongest_bragg_peak_of_the_cations": 0.345, "barriers_ev": {"electrons": -0.673, "holes": 1.379}, "r2scan_gap_at_one_k_point_ev": 2.139, "largest_force_left_ev_angstrom": 0.772, "structure_from_learned_potential": {"lattice_angstrom": [[9.228, 5.328, 0.0], [-9.228, 5.328, 0.0], [0.0, 0.0, 45.201]], "sites_fractional": [["Si", 0.0066, 0.504, 0.6081], ["Si", 0.1673, 0.8344, 0.6065], ["Si", 0.0017, 0.9988, 0.6033], ["Si", 0.1654, 0.3273, 0.6073], ["Si", 0.3367, 0.6705, 0.6075], ["Si", 0.3352, 0.1676, 0.6057], ["Si", 0.4997, 0.4998, 0.6077], ["Si", 0.669, 0.8376, 0.6037], ["Si", 0.504, 0.0018, 0.6061], ["Si", 0.6657, 0.3357, 0.6064], ["Si", 0.8336, 0.6718, 0.6077], ["Si", 0.8365, 0.173, 0.6069], ["C", 0.1701, 0.6693, 0.5929], ["C", 0.3357, 0.001, 0.593], ["C", 0.1691, 0.1657, 0.5915], ["C", 0.3326, 0.5001, 0.5943], ["C", 0.5007, 0.8347, 0.5919], ["C", 0.5004, 0.335, 0.5924], ["C", 0.6659, 0.6671, 0.5926], ["C", 0.8363, 0.0052, 0.5918], ["C", 0.6686, 0.1702, 0.5925], ["C", 0.8359, 0.5032, 0.5947], ["C", 0.0004, 0.8316, 0.5915], ["C", 0.0032, 0.3363, 0.593], ["Si", 0.1672, 0.6668, 0.551], ["Si", 0.3336, 0.0001, 0.5508], ["Si", 0.1673, 0.1668, 0.5501], ["Si", 0.333, 0.5001, 0.5515], ["Si", 0.4994, 0.8332, 0.5503], ["Si", 0.5, 0.3337, 0.5506], ["Si", 0.6663, 0.6662, 0.5508], ["Si", 0.8339, 0.0014, 0.5502], ["Si", 0.6671, 0.1675, 0.5507], ["Si", 0.8341, 0.5007, 0.5516], ["Si", 0.9999, 0.8323, 0.5503], ["Si", 0.0006, 0.3341, 0.5511], ["C", 0.1667, 0.5, 0.5368], ["C", 0.3333, 0.8333, 0.5368], ["C", 0.1667, 1.0, 0.5368], ["C", 0.3333, 0.3333, 0.5368], ["C", 0.5, 0.6667, 0.5368], ["C", 0.5, 0.1667, 0.5368], ["C", 0.6667, 0.5, 0.5368], ["C", 0.8333, 0.8333, 0.5368], ["C", 0.6667, 1.0, 0.5368], ["C", 0.8333, 0.3333, 0.5368], ["C", 0.0, 0.6667, 0.5368], ["C", 0.0, 0.1667, 0.5368], ["Si", 0.1667, 0.5, 0.4949], ["Si", 0.3333, 0.8333, 0.4949], ["Si", 0.1667, 1.0, 0.4949], ["Si", 0.3333, 0.3333, 0.4949], ["Si", 0.5, 0.6667, 0.4949], ["Si", 0.5, 0.1667, 0.4949], ["Si", 0.6667, 0.5, 0.4949], ["Si", 0.8333, 0.8333, 0.4949], ["Si", 0.6667, 1.0, 0.4949], ["Si", 0.8333, 0.3333, 0.4949], ["Si", 0.0, 0.6667, 0.4949], ["Si", 0.0, 0.1667, 0.4949], ["C", 0.1667, 0.6667, 0.4809], ["C", 0.3333, 0.0, 0.4809], ["C", 0.1667, 0.1667, 0.4809], ["C", 0.3333, 0.5, 0.4809], ["C", 0.5, 0.8333, 0.4809], ["C", 0.5, 0.3333, 0.4809], ["C", 0.6667, 0.6667, 0.4809], ["C", 0.8333, 0.0, 0.4809], ["C", 0.6667, 0.1667, 0.4809], ["C", 0.8333, 0.5, 0.4809], ["C", 0.0, 0.8333, 0.4809], ["C", 0.0, 0.3333, 0.4809], ["Si", 0.1667, 0.6667, 0.4392], ["Si", 0.3333, 0.0, 0.4392], ["Si", 0.1667, 0.1667, 0.4392], ["Si", 0.3333, 0.5, 0.4392], ["Si", 0.5, 0.8333, 0.4392], ["Si", 0.5, 0.3333, 0.4392], ["Si", 0.6667, 0.6667, 0.4392], ["Si", 0.8333, 0.0, 0.4392], ["Si", 0.6667, 0.1667, 0.4392], ["Si", 0.8333, 0.5, 0.4392], ["Si", 0.0, 0.8333, 0.4392], ["Si", 0.0, 0.3333, 0.4392], ["C", 1.0, 0.5, 0.4254], ["C", 0.1667, 0.8333, 0.4254], ["C", 0.0, 0.0, 0.4254], ["C", 0.1667, 0.3333, 0.4254], ["C", 0.3333, 0.6667, 0.4254], ["C", 0.3333, 0.1667, 0.4254], ["C", 0.5, 0.5, 0.4254], ["C", 0.6667, 0.8333, 0.4254], ["C", 0.5, 1.0, 0.4254], ["C", 0.6667, 0.3333, 0.4254], ["C", 0.8333, 0.6667, 0.4254], ["C", 0.8333, 0.1667, 0.4254], ["Si", 1.0, 0.5, 0.3835], ["Si", 0.1667, 0.8333, 0.3835], ["Si", 0.0, 0.0, 0.3835], ["Si", 0.1667, 0.3333, 0.3835], ["Si", 0.3333, 0.6667, 0.3835], ["Si", 0.3333, 0.1667, 0.3835], ["Si", 0.5, 0.5, 0.3835], ["Si", 0.6667, 0.8333, 0.3835], ["Si", 0.5, 1.0, 0.3835], ["Si", 0.6667, 0.3333, 0.3835], ["Si", 0.8333, 0.6667, 0.3835], ["Si", 0.8333, 0.1667, 0.3835], ["C", 0.1667, 0.6667, 0.3695], ["C", 0.3333, 0.0, 0.3695], ["C", 0.1667, 0.1667, 0.3695], ["C", 0.3333, 0.5, 0.3695], ["C", 0.5, 0.8333, 0.3695], ["C", 0.5, 0.3333, 0.3695], ["C", 0.6667, 0.6667, 0.3695], ["C", 0.8333, 0.0, 0.3695], ["C", 0.6667, 0.1667, 0.3695], ["C", 0.8333, 0.5, 0.3695], ["C", 0.0, 0.8333, 0.3695], ["C", 0.0, 0.3333, 0.3695], ["H", 0.1667, 0.6667, 0.3458], ["H", 0.3333, 0.0, 0.3458], ["H", 0.1667, 0.1667, 0.3458], ["H", 0.3333, 0.5, 0.3458], ["H", 0.5, 0.8333, 0.3458], ["H", 0.5, 0.3333, 0.3458], ["H", 0.6667, 0.6667, 0.3458], ["H", 0.8333, 0.0, 0.3458], ["H", 0.6667, 0.1667, 0.3458], ["H", 0.8333, 0.5, 0.3458], ["H", 0.0, 0.8333, 0.3458], ["H", 0.0, 0.3333, 0.3458], ["Si", 0.9997, 0.5004, 0.0013], ["Si", 0.1624, 0.8307, 0.9997], ["Si", 0.0005, 0.9982, 0.9996], ["Si", 0.1628, 0.329, 0.0002], ["Si", 0.3301, 0.6681, 0.0003], ["Si", 0.3296, 0.1661, 0.9997], ["Si", 0.5, 0.4987, 0.9994], ["Si", 0.6634, 0.8307, 0.9999], ["Si", 0.4988, 0.9978, 0.001], ["Si", 0.6612, 0.3303, 0.0004], ["Si", 0.8302, 0.6683, 0.9987], ["Si", 0.8309, 0.1682, 0.0013], ["C", 0.1647, 0.6665, 0.0148], ["C", 0.3313, 0.9994, 0.013], ["C", 0.165, 0.1653, 0.0143], ["C", 0.3316, 0.499, 0.0124], ["C", 0.4984, 0.8319, 0.0143], ["C", 0.4964, 0.332, 0.014], ["C", 0.6639, 0.6655, 0.0139], ["C", 0.8316, 0.9992, 0.0128], ["C", 0.6637, 0.1657, 0.0147], ["C", 0.8301, 0.4992, 0.0128], ["C", 0.9971, 0.8313, 0.0139], ["C", 0.9991, 0.333, 0.0145], ["Si", 0.1664, 0.6669, 0.056], ["Si", 0.3327, 0.0, 0.0554], ["Si", 0.1665, 0.1663, 0.0558], ["Si", 0.3332, 0.4999, 0.0552], ["Si", 0.4998, 0.833, 0.0559], ["Si", 0.4992, 0.3331, 0.0557], ["Si", 0.6663, 0.6665, 0.0556], ["Si", 0.8331, 0.9995, 0.0553], ["Si", 0.6661, 0.1666, 0.0561], ["Si", 0.8327, 0.5002, 0.0553], ["Si", 0.9994, 0.8328, 0.0554], ["Si", 0.0001, 0.3333, 0.0561], ["C", 0.1667, 0.5, 0.0695], ["C", 0.3333, 0.8333, 0.0695], ["C", 0.1667, 1.0, 0.0695], ["C", 0.3333, 0.3333, 0.0695], ["C", 0.5, 0.6667, 0.0695], ["C", 0.5, 0.1667, 0.0695], ["C", 0.6667, 0.5, 0.0695], ["C", 0.8333, 0.8333, 0.0695], ["C", 0.6667, 1.0, 0.0695], ["C", 0.8333, 0.3333, 0.0695], ["C", 0.0, 0.6667, 0.0695], ["C", 0.0, 0.1667, 0.0695], ["Si", 0.1667, 0.5, 0.1114], ["Si", 0.3333, 0.8333, 0.1114], ["Si", 0.1667, 1.0, 0.1114], ["Si", 0.3333, 0.3333, 0.1114], ["Si", 0.5, 0.6667, 0.1114], ["Si", 0.5, 0.1667, 0.1114], ["Si", 0.6667, 0.5, 0.1114], ["Si", 0.8333, 0.8333, 0.1114], ["Si", 0.6667, 1.0, 0.1114], ["Si", 0.8333, 0.3333, 0.1114], ["Si", 0.0, 0.6667, 0.1114], ["Si", 0.0, 0.1667, 0.1114], ["C", 0.1667, 0.6667, 0.1254], ["C", 0.3333, 0.0, 0.1254], ["C", 0.1667, 0.1667, 0.1254], ["C", 0.3333, 0.5, 0.1254], ["C", 0.5, 0.8333, 0.1254], ["C", 0.5, 0.3333, 0.1254], ["C", 0.6667, 0.6667, 0.1254], ["C", 0.8333, 0.0, 0.1254], ["C", 0.6667, 0.1667, 0.1254], ["C", 0.8333, 0.5, 0.1254], ["C", 0.0, 0.8333, 0.1254], ["C", 0.0, 0.3333, 0.1254], ["Si", 0.1667, 0.6667, 0.1671], ["Si", 0.3333, 0.0, 0.1671], ["Si", 0.1667, 0.1667, 0.1671], ["Si", 0.3333, 0.5, 0.1671], ["Si", 0.5, 0.8333, 0.1671], ["Si", 0.5, 0.3333, 0.1671], ["Si", 0.6667, 0.6667, 0.1671], ["Si", 0.8333, 0.0, 0.1671], ["Si", 0.6667, 0.1667, 0.1671], ["Si", 0.8333, 0.5, 0.1671], ["Si", 0.0, 0.8333, 0.1671], ["Si", 0.0, 0.3333, 0.1671], ["C", 1.0, 0.5, 0.1809], ["C", 0.1667, 0.8333, 0.1809], ["C", 0.0, 0.0, 0.1809], ["C", 0.1667, 0.3333, 0.1809], ["C", 0.3333, 0.6667, 0.1809], ["C", 0.3333, 0.1667, 0.1809], ["C", 0.5, 0.5, 0.1809], ["C", 0.6667, 0.8333, 0.1809], ["C", 0.5, 1.0, 0.1809], ["C", 0.6667, 0.3333, 0.1809], ["C", 0.8333, 0.6667, 0.1809], ["C", 0.8333, 0.1667, 0.1809], ["Si", 1.0, 0.5, 0.2228], ["Si", 0.1667, 0.8333, 0.2228], ["Si", 0.0, 0.0, 0.2228], ["Si", 0.1667, 0.3333, 0.2228], ["Si", 0.3333, 0.6667, 0.2228], ["Si", 0.3333, 0.1667, 0.2228], ["Si", 0.5, 0.5, 0.2228], ["Si", 0.6667, 0.8333, 0.2228], ["Si", 0.5, 1.0, 0.2228], ["Si", 0.6667, 0.3333, 0.2228], ["Si", 0.8333, 0.6667, 0.2228], ["Si", 0.8333, 0.1667, 0.2228], ["C", 0.1667, 0.6667, 0.2368], ["C", 0.3333, 0.0, 0.2368], ["C", 0.1667, 0.1667, 0.2368], ["C", 0.3333, 0.5, 0.2368], ["C", 0.5, 0.8333, 0.2368], ["C", 0.5, 0.3333, 0.2368], ["C", 0.6667, 0.6667, 0.2368], ["C", 0.8333, 0.0, 0.2368], ["C", 0.6667, 0.1667, 0.2368], ["C", 0.8333, 0.5, 0.2368], ["C", 0.0, 0.8333, 0.2368], ["C", 0.0, 0.3333, 0.2368], ["H", 0.1667, 0.6667, 0.2604], ["H", 0.3333, 0.0, 0.2604], ["H", 0.1667, 0.1667, 0.2604], ["H", 0.3333, 0.5, 0.2604], ["H", 0.5, 0.8333, 0.2604], ["H", 0.5, 0.3333, 0.2604], ["H", 0.6667, 0.6667, 0.2604], ["H", 0.8333, 0.0, 0.2604], ["H", 0.6667, 0.1667, 0.2604], ["H", 0.8333, 0.5, 0.2604], ["H", 0.0, 0.8333, 0.2604], ["H", 0.0, 0.3333, 0.2604], ["O", 0.5226, 0.003, 0.6423], ["Sn", 0.8914, 0.2759, 0.8486], ["O", 0.8373, 0.1899, 0.643], ["Sn", 0.0449, 0.8177, 0.7299], ["O", 0.8339, 0.3317, 0.9173], ["Sn", 0.5213, 0.8329, 0.6721], ["O", 0.0828, 0.008, 0.8962], ["O", 0.36, 0.8462, 0.692], ["O", 0.6377, 0.3109, 0.9642], ["O", 0.3072, 0.2912, 0.9104], ["O", 0.2883, 0.2819, 0.6929], ["O", 0.3934, 0.1465, 0.7545], ["Sn", 0.1139, 0.3779, 0.7885], ["O", 0.5089, 0.1781, 0.913], ["O", 0.3353, 0.1708, 0.6427], ["O", 0.0413, 0.7735, 0.8115], ["Sn", 0.8979, 0.0176, 0.8826], ["Sn", 0.6731, 0.1805, 0.6683], ["O", 0.3385, 0.4434, 0.7721], ["O", 0.4609, 0.743, 0.7957], ["O", 0.326, 0.6853, 0.9644], ["O", 0.5356, 0.0407, 0.8124], ["O", 0.0095, 0.9962, 0.9641], ["O", 0.1278, 0.1898, 0.7997], ["O", 0.1651, 0.5596, 0.6993], ["O", 0.6375, 0.7572, 0.6934], ["O", 0.9883, 0.6597, 0.9077], ["O", 0.0245, 0.9693, 0.7498], ["La", 0.0873, 0.8205, 0.8637], ["O", 0.8938, 0.8921, 0.8487], ["O", 0.4998, 0.493, 0.6437], ["O", 0.2958, 0.0601, 0.851], ["O", 0.0409, 0.2833, 0.7458], ["O", 0.7147, 0.2892, 0.8627], ["La", 0.0558, 0.3454, 0.6841], ["O", 0.8288, 0.6854, 0.6438], ["O", 0.25, 0.4678, 0.8256], ["O", 0.1477, 0.3108, 0.9638], ["O", 0.6494, 0.8177, 0.9632], ["O", 0.7572, 0.0563, 0.8534], ["La", 0.2298, 0.2202, 0.7465], ["Sn", 0.6893, 0.6926, 0.8566], ["O", 0.9983, 0.9848, 0.6395], ["O", 0.5071, 0.1785, 0.6922], ["O", 0.9043, 0.2975, 0.8054], ["O", 0.0294, 0.5146, 0.6442], ["Sn", 0.6282, 0.9126, 0.8164], ["O", 0.0984, 0.5565, 0.7849], ["Sn", 0.569, 0.1934, 0.7789], ["Sn", 0.3919, 0.0064, 0.7215], ["Sn", 0.6599, 0.1638, 0.937], ["O", 0.5132, 0.9949, 0.9646], ["O", 0.5135, 0.4957, 0.9628], ["Sn", 0.4627, 0.5589, 0.8056], ["O", 0.7554, 0.328, 0.7546], ["O", 0.3214, 0.8092, 0.9107], ["O", 0.3244, 0.1764, 0.9629], ["La", 0.9528, 0.9325, 0.7982], ["O", 0.6853, 0.6925, 0.8101], ["O", 0.7757, 0.8028, 0.8986], ["O", 0.2014, 0.9864, 0.7014], ["O", 0.0126, 0.5024, 0.965], ["La", 0.302, 0.6061, 0.871], ["O", 0.5506, 0.0288, 0.7502], ["O", 0.159, 0.8257, 0.964], ["O", 0.8287, 0.1902, 0.9653], ["O", 0.9668, 0.1495, 0.92], ["Sn", 0.8014, 0.475, 0.7206], ["O", 0.1541, 0.2937, 0.6426], ["Sn", 0.1566, 0.0953, 0.6699], ["O", 0.3465, 0.6913, 0.6443], ["O", 0.8286, 0.3292, 0.6966], ["Sn", 0.0063, 0.3382, 0.9374], ["La", 0.7948, 0.1027, 0.74], ["O", 0.1528, 0.5093, 0.9158], ["Sn", 0.6798, 0.6741, 0.9339], ["O", 0.8212, 0.6732, 0.963], ["La", 0.8612, 0.521, 0.8016], ["Sn", 0.1584, 0.695, 0.6716], ["Sn", 0.4877, 0.8214, 0.935], ["La", 0.2642, 0.7888, 0.7952], ["O", 0.6344, 0.4771, 0.7029], ["O", 0.6641, 0.0226, 0.6933], ["O", 0.2894, 0.7917, 0.8493], ["Sn", 0.484, 0.3305, 0.9333], ["O", 0.9979, 0.4877, 0.8605], ["O", 0.0365, 0.2204, 0.8636], ["O", 0.4857, 0.5066, 0.85], ["O", 0.8832, 0.6373, 0.7511], ["O", 0.5982, 0.3584, 0.8026], ["La", 0.2656, 0.2508, 0.8505], ["Sn", 0.8155, 0.8338, 0.6685], ["O", 0.9587, 0.0099, 0.6925], ["O", 0.6474, 0.3268, 0.6433], ["Sn", 0.828, 0.4761, 0.8872], ["O", 0.6754, 0.8538, 0.64], ["O", 0.658, 0.4939, 0.9117], ["Sn", 0.1416, 0.1276, 0.9332], ["O", 0.1661, 0.839, 0.6427], ["O", 0.2289, 0.8442, 0.7461], ["O", 0.817, 0.6043, 0.856], ["O", 0.9773, 0.6779, 0.6957], ["La", 0.4912, 0.0411, 0.867], ["O", 0.5617, 0.7892, 0.8536], ["Sn", 0.4904, 0.3504, 0.6734], ["O", 0.6334, 0.9975, 0.9122], ["O", 0.4972, 0.6597, 0.9152], ["O", 0.7714, 0.9874, 0.7846], ["Sn", 0.1426, 0.6773, 0.9353]]}, "structure_after_r2scan": {"lattice_angstrom": [[9.228, 5.328, 0.0], [-9.228, 5.328, 0.0], [0.0, 0.0, 45.201]], "sites_fractional": [["Si", 0.0073, 0.5031, 0.6079], ["Si", 0.1681, 0.8345, 0.6068], ["Si", 0.0005, 0.0007, 0.6044], ["Si", 0.1673, 0.3305, 0.6065], ["Si", 0.3372, 0.6709, 0.6071], ["Si", 0.3351, 0.166, 0.605], ["Si", 0.5, 0.4982, 0.6076], ["Si", 0.67, 0.8347, 0.6043], ["Si", 0.506, 0.0007, 0.6063], ["Si", 0.6656, 0.3329, 0.6062], ["Si", 0.8339, 0.6663, 0.6063], ["Si", 0.8376, 0.1731, 0.6065], ["C", 0.1703, 0.6697, 0.5929], ["C", 0.3367, 0.9995, 0.593], ["C", 0.1687, 0.1653, 0.5914], ["C", 0.3349, 0.502, 0.5938], ["C", 0.5029, 0.834, 0.5921], ["C", 0.5007, 0.3338, 0.5922], ["C", 0.6669, 0.6654, 0.5924], ["C", 0.8352, 0.0038, 0.5921], ["C", 0.6688, 0.1686, 0.5923], ["C", 0.8359, 0.4996, 0.5939], ["C", 0.0013, 0.833, 0.5922], ["C", 0.0036, 0.3363, 0.5925], ["Si", 0.1672, 0.667, 0.551], ["Si", 0.334, 0.9996, 0.5508], ["Si", 0.1668, 0.1662, 0.5501], ["Si", 0.3335, 0.5006, 0.5513], ["Si", 0.5, 0.8332, 0.5505], ["Si", 0.5001, 0.3335, 0.5506], ["Si", 0.6662, 0.6659, 0.5507], ["Si", 0.8339, 0.0012, 0.5504], ["Si", 0.6671, 0.1672, 0.5507], ["Si", 0.8341, 0.4997, 0.5513], ["Si", 0.0002, 0.8329, 0.5506], ["Si", 0.0006, 0.3342, 0.5509], ["C", 0.1667, 0.5, 0.5368], ["C", 0.3333, 0.8333, 0.5368], ["C", 0.1667, 1.0, 0.5368], ["C", 0.3333, 0.3333, 0.5368], ["C", 0.5, 0.6667, 0.5368], ["C", 0.5, 0.1667, 0.5368], ["C", 0.6667, 0.5, 0.5368], ["C", 0.8333, 0.8333, 0.5368], ["C", 0.6667, 1.0, 0.5368], ["C", 0.8333, 0.3333, 0.5368], ["C", 0.0, 0.6667, 0.5368], ["C", 0.0, 0.1667, 0.5368], ["Si", 0.1667, 0.5, 0.4949], ["Si", 0.3333, 0.8333, 0.4949], ["Si", 0.1667, 1.0, 0.4949], ["Si", 0.3333, 0.3333, 0.4949], ["Si", 0.5, 0.6667, 0.4949], ["Si", 0.5, 0.1667, 0.4949], ["Si", 0.6667, 0.5, 0.4949], ["Si", 0.8333, 0.8333, 0.4949], ["Si", 0.6667, 1.0, 0.4949], ["Si", 0.8333, 0.3333, 0.4949], ["Si", 0.0, 0.6667, 0.4949], ["Si", 0.0, 0.1667, 0.4949], ["C", 0.1667, 0.6667, 0.4809], ["C", 0.3333, 0.0, 0.4809], ["C", 0.1667, 0.1667, 0.4809], ["C", 0.3333, 0.5, 0.4809], ["C", 0.5, 0.8333, 0.4809], ["C", 0.5, 0.3333, 0.4809], ["C", 0.6667, 0.6667, 0.4809], ["C", 0.8333, 0.0, 0.4809], ["C", 0.6667, 0.1667, 0.4809], ["C", 0.8333, 0.5, 0.4809], ["C", 0.0, 0.8333, 0.4809], ["C", 0.0, 0.3333, 0.4809], ["Si", 0.1667, 0.6667, 0.4392], ["Si", 0.3333, 0.0, 0.4392], ["Si", 0.1667, 0.1667, 0.4392], ["Si", 0.3333, 0.5, 0.4392], ["Si", 0.5, 0.8333, 0.4392], ["Si", 0.5, 0.3333, 0.4392], ["Si", 0.6667, 0.6667, 0.4392], ["Si", 0.8333, 0.0, 0.4392], ["Si", 0.6667, 0.1667, 0.4392], ["Si", 0.8333, 0.5, 0.4392], ["Si", 0.0, 0.8333, 0.4392], ["Si", 0.0, 0.3333, 0.4392], ["C", 1.0, 0.5, 0.4254], ["C", 0.1667, 0.8333, 0.4254], ["C", 0.0, 0.0, 0.4254], ["C", 0.1667, 0.3333, 0.4254], ["C", 0.3333, 0.6667, 0.4254], ["C", 0.3333, 0.1667, 0.4254], ["C", 0.5, 0.5, 0.4254], ["C", 0.6667, 0.8333, 0.4254], ["C", 0.5, 1.0, 0.4254], ["C", 0.6667, 0.3333, 0.4254], ["C", 0.8333, 0.6667, 0.4254], ["C", 0.8333, 0.1667, 0.4254], ["Si", 1.0, 0.5, 0.3835], ["Si", 0.1667, 0.8333, 0.3835], ["Si", 0.0, 0.0, 0.3835], ["Si", 0.1667, 0.3333, 0.3835], ["Si", 0.3333, 0.6667, 0.3835], ["Si", 0.3333, 0.1667, 0.3835], ["Si", 0.5, 0.5, 0.3835], ["Si", 0.6667, 0.8333, 0.3835], ["Si", 0.5, 1.0, 0.3835], ["Si", 0.6667, 0.3333, 0.3835], ["Si", 0.8333, 0.6667, 0.3835], ["Si", 0.8333, 0.1667, 0.3835], ["C", 0.1667, 0.6667, 0.3695], ["C", 0.3333, 0.0, 0.3695], ["C", 0.1667, 0.1667, 0.3695], ["C", 0.3333, 0.5, 0.3695], ["C", 0.5, 0.8333, 0.3695], ["C", 0.5, 0.3333, 0.3695], ["C", 0.6667, 0.6667, 0.3695], ["C", 0.8333, 0.0, 0.3695], ["C", 0.6667, 0.1667, 0.3695], ["C", 0.8333, 0.5, 0.3695], ["C", 0.0, 0.8333, 0.3695], ["C", 0.0, 0.3333, 0.3695], ["H", 0.1667, 0.6667, 0.3458], ["H", 0.3333, 0.0, 0.3458], ["H", 0.1667, 0.1667, 0.3458], ["H", 0.3333, 0.5, 0.3458], ["H", 0.5, 0.8333, 0.3458], ["H", 0.5, 0.3333, 0.3458], ["H", 0.6667, 0.6667, 0.3458], ["H", 0.8333, 0.0, 0.3458], ["H", 0.6667, 0.1667, 0.3458], ["H", 0.8333, 0.5, 0.3458], ["H", 0.0, 0.8333, 0.3458], ["H", 0.0, 0.3333, 0.3458], ["Si", 0.9991, 0.5004, 0.0013], ["Si", 0.1621, 0.8313, 0.9996], ["Si", 0.9994, 0.9979, 0.9995], ["Si", 0.1624, 0.3288, 0.0001], ["Si", 0.3295, 0.668, 0.0003], ["Si", 0.3292, 0.166, 0.9998], ["Si", 0.4997, 0.4991, 0.9994], ["Si", 0.663, 0.8308, 0.0], ["Si", 0.4983, 0.998, 0.0009], ["Si", 0.6608, 0.3305, 0.0004], ["Si", 0.8299, 0.6683, 0.9986], ["Si", 0.8304, 0.1682, 0.0012], ["C", 0.1642, 0.6666, 0.0147], ["C", 0.3311, 0.9996, 0.013], ["C", 0.1644, 0.1651, 0.0142], ["C", 0.331, 0.499, 0.0122], ["C", 0.4979, 0.8319, 0.0142], ["C", 0.4961, 0.3322, 0.0139], ["C", 0.6637, 0.6657, 0.0138], ["C", 0.831, 0.9994, 0.0128], ["C", 0.6633, 0.1658, 0.0145], ["C", 0.8298, 0.4993, 0.0127], ["C", 0.9967, 0.8315, 0.0139], ["C", 0.9987, 0.333, 0.0144], ["Si", 0.1662, 0.6669, 0.0559], ["Si", 0.3327, 1.0, 0.0553], ["Si", 0.1663, 0.1661, 0.0557], ["Si", 0.3331, 0.4998, 0.0551], ["Si", 0.4997, 0.8329, 0.0558], ["Si", 0.4991, 0.3331, 0.0556], ["Si", 0.6662, 0.6664, 0.0555], ["Si", 0.8329, 0.9995, 0.0553], ["Si", 0.6659, 0.1665, 0.056], ["Si", 0.8326, 0.5002, 0.0552], ["Si", 0.9992, 0.8326, 0.0554], ["Si", 0.0, 0.3332, 0.056], ["C", 0.1667, 0.5, 0.0695], ["C", 0.3333, 0.8333, 0.0695], ["C", 0.1667, 1.0, 0.0695], ["C", 0.3333, 0.3333, 0.0695], ["C", 0.5, 0.6667, 0.0695], ["C", 0.5, 0.1667, 0.0695], ["C", 0.6667, 0.5, 0.0695], ["C", 0.8333, 0.8333, 0.0695], ["C", 0.6667, 1.0, 0.0695], ["C", 0.8333, 0.3333, 0.0695], ["C", 0.0, 0.6667, 0.0695], ["C", 0.0, 0.1667, 0.0695], ["Si", 0.1667, 0.5, 0.1114], ["Si", 0.3333, 0.8333, 0.1114], ["Si", 0.1667, 1.0, 0.1114], ["Si", 0.3333, 0.3333, 0.1114], ["Si", 0.5, 0.6667, 0.1114], ["Si", 0.5, 0.1667, 0.1114], ["Si", 0.6667, 0.5, 0.1114], ["Si", 0.8333, 0.8333, 0.1114], ["Si", 0.6667, 1.0, 0.1114], ["Si", 0.8333, 0.3333, 0.1114], ["Si", 0.0, 0.6667, 0.1114], ["Si", 0.0, 0.1667, 0.1114], ["C", 0.1667, 0.6667, 0.1254], ["C", 0.3333, 0.0, 0.1254], ["C", 0.1667, 0.1667, 0.1254], ["C", 0.3333, 0.5, 0.1254], ["C", 0.5, 0.8333, 0.1254], ["C", 0.5, 0.3333, 0.1254], ["C", 0.6667, 0.6667, 0.1254], ["C", 0.8333, 0.0, 0.1254], ["C", 0.6667, 0.1667, 0.1254], ["C", 0.8333, 0.5, 0.1254], ["C", 0.0, 0.8333, 0.1254], ["C", 0.0, 0.3333, 0.1254], ["Si", 0.1667, 0.6667, 0.1671], ["Si", 0.3333, 0.0, 0.1671], ["Si", 0.1667, 0.1667, 0.1671], ["Si", 0.3333, 0.5, 0.1671], ["Si", 0.5, 0.8333, 0.1671], ["Si", 0.5, 0.3333, 0.1671], ["Si", 0.6667, 0.6667, 0.1671], ["Si", 0.8333, 0.0, 0.1671], ["Si", 0.6667, 0.1667, 0.1671], ["Si", 0.8333, 0.5, 0.1671], ["Si", 0.0, 0.8333, 0.1671], ["Si", 0.0, 0.3333, 0.1671], ["C", 1.0, 0.5, 0.1809], ["C", 0.1667, 0.8333, 0.1809], ["C", 0.0, 0.0, 0.1809], ["C", 0.1667, 0.3333, 0.1809], ["C", 0.3333, 0.6667, 0.1809], ["C", 0.3333, 0.1667, 0.1809], ["C", 0.5, 0.5, 0.1809], ["C", 0.6667, 0.8333, 0.1809], ["C", 0.5, 1.0, 0.1809], ["C", 0.6667, 0.3333, 0.1809], ["C", 0.8333, 0.6667, 0.1809], ["C", 0.8333, 0.1667, 0.1809], ["Si", 1.0, 0.5, 0.2228], ["Si", 0.1667, 0.8333, 0.2228], ["Si", 0.0, 0.0, 0.2228], ["Si", 0.1667, 0.3333, 0.2228], ["Si", 0.3333, 0.6667, 0.2228], ["Si", 0.3333, 0.1667, 0.2228], ["Si", 0.5, 0.5, 0.2228], ["Si", 0.6667, 0.8333, 0.2228], ["Si", 0.5, 1.0, 0.2228], ["Si", 0.6667, 0.3333, 0.2228], ["Si", 0.8333, 0.6667, 0.2228], ["Si", 0.8333, 0.1667, 0.2228], ["C", 0.1667, 0.6667, 0.2368], ["C", 0.3333, 0.0, 0.2368], ["C", 0.1667, 0.1667, 0.2368], ["C", 0.3333, 0.5, 0.2368], ["C", 0.5, 0.8333, 0.2368], ["C", 0.5, 0.3333, 0.2368], ["C", 0.6667, 0.6667, 0.2368], ["C", 0.8333, 0.0, 0.2368], ["C", 0.6667, 0.1667, 0.2368], ["C", 0.8333, 0.5, 0.2368], ["C", 0.0, 0.8333, 0.2368], ["C", 0.0, 0.3333, 0.2368], ["H", 0.1667, 0.6667, 0.2604], ["H", 0.3333, 0.0, 0.2604], ["H", 0.1667, 0.1667, 0.2604], ["H", 0.3333, 0.5, 0.2604], ["H", 0.5, 0.8333, 0.2604], ["H", 0.5, 0.3333, 0.2604], ["H", 0.6667, 0.6667, 0.2604], ["H", 0.8333, 0.0, 0.2604], ["H", 0.6667, 0.1667, 0.2604], ["H", 0.8333, 0.5, 0.2604], ["H", 0.0, 0.8333, 0.2604], ["H", 0.0, 0.3333, 0.2604], ["O", 0.5277, 0.0011, 0.6426], ["Sn", 0.8906, 0.2785, 0.8487], ["O", 0.8404, 0.1911, 0.6426], ["Sn", 0.033, 0.8304, 0.7272], ["O", 0.8333, 0.3317, 0.9172], ["Sn", 0.5221, 0.8331, 0.6717], ["O", 0.0829, 0.0106, 0.8965], ["O", 0.3651, 0.8433, 0.6938], ["O", 0.6371, 0.3112, 0.964], ["O", 0.3077, 0.2913, 0.9109], ["O", 0.274, 0.2515, 0.6914], ["O", 0.4017, 0.1504, 0.7545], ["Sn", 0.1135, 0.38, 0.7885], ["O", 0.5087, 0.1791, 0.9132], ["O", 0.3345, 0.1629, 0.642], ["O", 0.0473, 0.7806, 0.812], ["Sn", 0.8973, 0.0186, 0.8827], ["Sn", 0.6796, 0.1793, 0.6689], ["O", 0.345, 0.4536, 0.772], ["O", 0.4698, 0.7523, 0.7947], ["O", 0.3259, 0.6858, 0.9641], ["O", 0.5407, 0.0435, 0.8116], ["O", 0.0071, 0.996, 0.964], ["O", 0.1395, 0.201, 0.7995], ["O", 0.1875, 0.5556, 0.6966], ["O", 0.6034, 0.727, 0.694], ["O", 0.9904, 0.6599, 0.9081], ["O", 0.0236, 0.9924, 0.7489], ["La", 0.0884, 0.8218, 0.8647], ["O", 0.8913, 0.8946, 0.8482], ["O", 0.5022, 0.4895, 0.6437], ["O", 0.2957, 0.0658, 0.8511], ["O", 0.0432, 0.2812, 0.7452], ["O", 0.7148, 0.2915, 0.8632], ["La", 0.0635, 0.342, 0.6825], ["O", 0.8278, 0.6604, 0.6424], ["O", 0.2523, 0.4781, 0.8253], ["O", 0.1465, 0.3099, 0.9636], ["O", 0.6498, 0.8185, 0.9632], ["O", 0.7547, 0.0582, 0.8536], ["La", 0.2463, 0.237, 0.747], ["Sn", 0.6909, 0.6927, 0.8564], ["O", 0.9897, 0.9927, 0.6409], ["O", 0.5108, 0.1731, 0.6925], ["O", 0.905, 0.3006, 0.8055], ["O", 0.0323, 0.5161, 0.6438], ["Sn", 0.6343, 0.9181, 0.8168], ["O", 0.0963, 0.5562, 0.783], ["Sn", 0.5811, 0.197, 0.7782], ["Sn", 0.3937, 0.0025, 0.7233], ["Sn", 0.6598, 0.1643, 0.9371], ["O", 0.5135, 0.9959, 0.9644], ["O", 0.514, 0.4972, 0.9626], ["Sn", 0.4632, 0.5668, 0.8064], ["O", 0.7616, 0.3447, 0.7543], ["O", 0.3215, 0.8094, 0.911], ["O", 0.3241, 0.1764, 0.9629], ["La", 0.9747, 0.9467, 0.7989], ["O", 0.6851, 0.6843, 0.8101], ["O", 0.7769, 0.8038, 0.8984], ["O", 0.2127, 0.9748, 0.7011], ["O", 0.0123, 0.5025, 0.9649], ["La", 0.3023, 0.6105, 0.8719], ["O", 0.5651, 0.0348, 0.7495], ["O", 0.1593, 0.8273, 0.9639], ["O", 0.8287, 0.1902, 0.965], ["O", 0.9688, 0.1531, 0.9194], ["Sn", 0.8127, 0.4803, 0.7192], ["O", 0.1628, 0.3074, 0.6415], ["Sn", 0.1542, 0.0545, 0.6686], ["O", 0.3463, 0.6965, 0.6437], ["O", 0.8353, 0.3289, 0.6962], ["Sn", 0.0054, 0.3391, 0.9377], ["La", 0.8069, 0.0845, 0.7402], ["O", 0.1526, 0.5092, 0.9159], ["Sn", 0.6806, 0.6755, 0.9341], ["O", 0.8218, 0.6735, 0.9629], ["La", 0.8573, 0.5281, 0.7999], ["Sn", 0.1661, 0.6921, 0.6715], ["Sn", 0.4891, 0.8233, 0.9353], ["La", 0.2631, 0.7862, 0.7949], ["O", 0.6505, 0.4827, 0.6973], ["O", 0.6816, 0.019, 0.692], ["O", 0.2915, 0.7961, 0.8493], ["Sn", 0.4847, 0.3311, 0.9339], ["O", 0.9986, 0.4889, 0.861], ["O", 0.0345, 0.2188, 0.8627], ["O", 0.4857, 0.5074, 0.8505], ["O", 0.8733, 0.6492, 0.7487], ["O", 0.606, 0.3569, 0.8028], ["La", 0.2715, 0.2588, 0.8529], ["Sn", 0.7736, 0.7635, 0.6703], ["O", 0.9422, 0.9009, 0.6945], ["O", 0.6442, 0.3181, 0.6429], ["Sn", 0.8292, 0.4779, 0.8877], ["O", 0.6731, 0.8359, 0.641], ["O", 0.6581, 0.4948, 0.9117], ["Sn", 0.1406, 0.1292, 0.9339], ["O", 0.167, 0.8423, 0.6435], ["O", 0.2153, 0.8539, 0.7479], ["O", 0.82, 0.6072, 0.8564], ["O", 0.9905, 0.6632, 0.6972], ["La", 0.4922, 0.0452, 0.8668], ["O", 0.562, 0.7866, 0.8527], ["Sn", 0.4872, 0.3373, 0.672], ["O", 0.6341, 0.9987, 0.9121], ["O", 0.499, 0.6627, 0.9151], ["O", 0.7826, 0.9874, 0.7861], ["Sn", 0.1439, 0.6776, 0.9361]]}, "definitions": "The barrier for holes is the channel's valence edge less the insulator's, and that for electrons is the insulator's conduction edge less the channel's. By our own rule, the glass's valence edge passes over one filled level for every 20 anions, which in oxides usually puts it 0.2 to 0.7 eV under the highest, and with nitrogen can put it further. Its conduction edge passes over up to as many empty levels that are spread over fewer than ten atoms.", "run_times": ["r²SCAN and HSE06 on the channel's crystal (8 atoms): 8 s on 16 vCPUs (Intel Xeon).", "melt, quench and vibrations of the glass with PET-MAD, 6 runs (114 atoms): 973 to 2,774 s each on 4 vCPUs (AMD EPYC, Intel Xeon).", "r²SCAN relaxation of the glass in the DFT code, 6 runs (114 atoms): 178 to 932 s each on 16 vCPUs (AMD EPYC, Intel Xeon).", "levels of the glass in the DFT code, once with HSE06 and twice with dielectric-dependent PBE0, 6 runs (114 atoms): 423 to 770 s each on 16 vCPUs (AMD EPYC, Intel Xeon).", "melt and quench of the insulator on the channel with PET-MAD, 10 runs (277 atoms): 722 to 1,480 s each on 16 vCPUs (AMD EPYC, Intel Xeon).", "r²SCAN relaxation of the stack in the DFT code, 10 runs (373 atoms): 192 to 1,223 s each on 16 vCPUs (AMD EPYC, Intel Xeon)."]}